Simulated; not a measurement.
{"formula": "Cs2V2O6·H2O", "space_group": "Pbcm", "property": "lattice thermal conductivity", "of": {"temperature_K": 300}, "method": {"name": "the phonons' Boltzmann equation with three-phonon, four-phonon and isotope scattering, and wave-like tunnelling between branches, on forces from r²SCAN", "program": "The DFT code, phono3py 4.13 and FourPhonon 1.3, with our own scripts for the force constants", "known_error": "In our tests near 300 K, some in PBEsol, crystals that were too anharmonic for this method or had imaginary modes came out at 0.3 to 4 times the measured value."}, "notes": ["An element's sites are numbered in the order in which the structure lists them.", "Wavevectors q are in the reciprocal axes of the conventional cell.", "The remaining notes are on the crystal's structure and ground state.", "In a chromate or an alkali metal's vanadate, the gap in r²SCAN can be too wide, as four were by 15 to 23% in our tests."], "caution": "Some of these results are doubtful; see the notes after them.", "values": {"conductivity_W_per_m_K": null}, "structure": {"cell": {"a": 5.704, "b": 18.225, "c": 9.018}, "sites": [["Cs", "4d", 0.0811, 0.2009, 0.25], ["Cs", "4d", 0.0869, 0.4672, 0.25], ["V", "8e", 0.3941, 0.6619, 0.5627], ["O", "4c", 0.7087, 0.25, 0], ["O", "4d", 0.2916, 0.8493, 0.25], ["O", "4d", 0.3806, 0.0518, 0.25], ["O", "8e", 0.2815, 0.5976, 0.0443], ["O", "8e", 0.3202, 0.1589, 0.5562], ["H", "8e", 0.4781, 0.0656, 0.1654]], "relaxed_in": "r²SCAN", "starting_structure": "a measured one from the Crystallography Open Database"}, "ground_state": {"method": "r²SCAN", "program": "dft", "energy_above_hull_meV_per_atom": 1, "magnetic_order": "none"}, "notes_on_the_results": {"notes": ["The conductivity isn't settled, since the calculation gives its phonons a mean width of 19.1% of their frequencies, counting none as over 100%, which is too wide for the method, whose limit is 8%. That width may be the method's error, since the crystal has stiff bonds, with phonons up to 3535 cm⁻¹, and where such bonds swing, as in a molecular ion, this method can overstate four-phonon scattering. Without four-phonon scattering, whose calculated rates are unsure once they are so high, the mean width would be 6.2%. The fitted force constants give no imaginary phonon.", "The solution itself came to 0.79 W/(m K), as a mean over directions. That and the figures below may be far off, and count as no values. In our tests, crystals that were too anharmonic mostly came out at 0.4 to 0.9 times their measured conductivities, but CuI at 4 times. The force constants were fitted to the forces in 36 randomly displaced supercells, with Born charges found by perturbation theory with r²SCAN.", "By direction, the solution came to 0.67 W/(m K) along a, 0.51 along b and 1.18 along c.", "The heat capacity is 1.62 MJ/(m³ K). In displacements as large as classical thermal motion's, the cubic forces are 17% of the harmonic ones. The strongest bonds set that figure, which says little of a loosely held atom. Over all the modes, most of which carry little heat, the phonons' widths are on average 19.1% of their frequencies, and would be 6.2% without four-phonon scattering. Four-phonon collisions make 34% of the scattering of those that carry the heat.", "Half of the heat is carried by phonons below 31 cm⁻¹, and nine tenths below 344, in a spectrum that reaches 3535 and whose widest gap runs from 1660 to 3502. Half is carried by free paths of over 2.4 nm, in modes that hold 1.2% of the heat capacity. Half is carried by phonons that are faster than 1.5 km/s, and half by those that live longer than 2.2 ps. These medians follow whichever modes still carry the heat, so more scattering can raise them. Those figures are of the mean over directions. In the worst one, half of the heat is carried by modes that hold 0.17% of the heat capacity, and the carriers' velocities have a median component that way of 1.4 km/s, and their lifetimes a median of 3.8 ps. In the best, those are 3.5%, 1.3 km/s and 0.36 ps.", "By frequency, in steps of 100 cm⁻¹ from zero, the shares of the heat are 71, 11, 5, 5, 0, 2, 0 and 3%, with 3% above 800. By branch, counted from the lowest at each wavevector, the first 6 carry 14, 13, 15, 8, 8 and 1%, and the other 150 together 42%.", "These are the 8 modes with the largest shares of the heat on this mesh of 63 wavevectors, each with its number of equivalent wavevectors, its frequency, speed and lifetime, and their joint share: branch 3 at q = (1/7, 0, 0), ×2, 23 cm⁻¹, 2.8 km/s, 9.4 ps, 9.7%; branch 5 at q = (1/7, 1/3, 0), ×4, 31 cm⁻¹, 2.7 km/s, 3.8 ps, 6.1%; branch 4 at q = (0, 1/3, 0), ×2, 17 cm⁻¹, 2.4 km/s, 7.6 ps, 3.9%; branch 1 at q = (1/7, 1/3, 0), ×4, 14 cm⁻¹, 1.4 km/s, 7.4 ps, 3.3%; branch 2 at q = (0, 1/3, 0), ×2, 12 cm⁻¹, 1.9 km/s, 9.3 ps, 3.1%; branch 2 at q = (1/7, 0, 0), ×2, 17 cm⁻¹, 1.8 km/s, 5.7 ps, 2.5%; branch 1 at q = (1/7, 1/3, 1/3), ×8, 23 cm⁻¹, 1.3 km/s, 2.5 ps, 2.3%; branch 1 at q = (0, 1/3, 0), ×2, 9 cm⁻¹, 1.4 km/s, 12 ps, 2.2%. The modes nearest Γ also stand for the longer waves that the mesh misses, so their shares, and those of the lowest frequencies, depend on the mesh. The four-phonon rates are sampled at random, so the lifetime and share of a mode that is scattered mostly that way can be far off.", "It would be 18% higher without four-phonon scattering, the same with one isotope of each element, and the same by relaxation times. Tunnelling between modes gives 78% of it, or 0.61 W/(m K), which is left out of the shares of the heat above. Our own correction for the longest sound waves, which phono3py's mesh samples poorly, gives 3% of the conductivity. In grains of 100 nm, whose walls scatter every phonon, it is 0.77 W/(m K), or 97% as much. That includes 0.61 W/(m K) of tunnelling, which was calculated again with the walls' scattering added to the modes' widths. Of the heat in those grains, tunnelling aside, half is carried below 31 cm⁻¹ and nine tenths below 354, and the lowest three branches carry 40%. With tunnelling, the conductivity within such a grain is 0.65 W/(m K) along a, 0.50 along b and 1.17 along c. Tunnelling isn't calculated again for the mean values without four-phonon scattering and with one isotope of each element, but is held at 0.61 W/(m K).", "By the fitted force constants, the lowest optical mode at Γ is 22 cm⁻¹, moving the atoms mostly along c, with 46% of its kinetic energy on Cs (45% on Cs1), 28% on O and 26% on V; and the lowest mode of the waves that double the cell, at q = (0, 1/2, 0), is 13 cm⁻¹, moving the atoms mostly along c, with 56% of its kinetic energy on Cs (29% on Cs1 and 27% on Cs2), 23% on O and 21% on V. Under 40 cm⁻¹ the fit can be off by tens of cm⁻¹, and can hide a weak instability. A mode can be low because its atoms are heavy, so these shares needn't show which atom is held most loosely.", "At 300 K its phonons are strongly damped. Heat then also shifts their frequencies, which is left out, and can change the value by a third or more. The widths and the four-phonon share may be too high, and the conductivity too low, since the crystal has stiff bonds, with phonons up to 3535 cm⁻¹, and where such bonds swing, as in a molecular ion, this method can overstate four-phonon scattering. Hydrogen's zero-point motion is large, and its effect on the force constants is left out. In our test, r²SCAN gave LiH 1.5 times its measured conductivity, and NaH 3 times a pressed pellet's.", "A separate calculation of its harmonic spectrum, by frozen waves, found no imaginary mode at its own wavevectors."]}, "run_times": {"this_property": ["Drawing of randomly displaced supercells: 4 s on 4 vCPUs (AMD EPYC).", "r²SCAN single point, 40 runs: from 17 s (156 atoms, 3 k-points) to 1.9 min (260 atoms, 2 k-points) on 16 vCPUs, summing to 33 min.", "r²SCAN DFPT permittivity and Born charges with their ground state (52 atoms, 12 k-points, further k-points of its own for the field's response): 26 s on 16 vCPUs (AMD EPYC).", "phono3py and FourPhonon, phonon Boltzmann transport with three-phonon scattering and randomly sampled four-phonon processes, after a fit of force constants to given forces (52 atoms, 63 three-phonon q-points): 11 min on 16 vCPUs (Intel Xeon).", "Together these used 12 vCPU-hours."]}}